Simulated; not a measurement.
{"formula": "Ca2MgZn4Al3", "space_group": "P-4m2", "property": "optical response and colour of a metal", "method": {"name": "r²SCAN", "program": "dft", "known_error": "In our tests on 21 metals, its reflectance near 633 nm missed the measured one by 4 percentage points in the median, but by 19 to 28 in copper, TiN and AuAl₂, and in an earlier test by 38 in VN."}, "notes": ["The spectrum is that of independent particles, without local fields or spin–orbit coupling. The free electrons' damping isn't calculated, but taken as 0.1 eV. The transitions between bands are smeared by 0.1 eV, and their lifetimes, which would smooth peaks and dips, are left out.", "A reflectance is a flat surface's at normal incidence, and the colour is that of its mirror reflection in daylight. They and ε are means over polarisations. The film is free-standing and has that mean ε, and the sunlight is AM1.5G. The sphere is far smaller than the wavelength, and a value for a range is a mean over photon energy. The dip is the lowest clear local minimum from 390 to 750 nm, and its place is only rough.", "The lowest plasmon is taken as the first energy at which ε₁ rises through zero with an ε₂ under 2, or under 5 if that zero is sharp. The strongest peak of energy loss can lie far higher. Over 8 eV ε₁ often grazes zero, so the plasmon can be many eV wide, and another zero could have counted. Its energy hasn't been tested against measurement."], "structure": {"cell": {"a": 4.27, "c": 10.996}, "sites": [["Ca", "2g", 0, 0.5, 0.2592], ["Mg", "1a", 0, 0, 0], ["Zn", "1c", 0.5, 0.5, 0.5], ["Zn", "1d", 0, 0, 0.5], ["Zn", "2g", 0, 0.5, 0.8569], ["Al", "1b", 0.5, 0.5, 0], ["Al", "2g", 0, 0.5, 0.6304]], "relaxed_in": "r²SCAN", "starting_structure": "a calculated one from the Alexandria database"}, "values": {"unscreened_plasma_energy_of_free_electrons_eV": 5.94, "polarisation_of_plasmon_and_onset": "none, as they are those of the mean ε", "lowest_plasmon_eV": 12.3, "interband_onset_eV": null, "reflectance_percent": {"450 nm": 55, "550 nm": 58, "633 nm": 54, "650 nm": 55}, "permittivity_at_633_nm": {"ε1": -1.6, "ε2": 18}, "dip_in_reflectance": {"wavelength_nm": 620, "reflectance_percent": 53}, "interband_ε2": {"0.5 eV": 50, "0.75 eV": 32, "1 eV": 16, "1.25 eV": 16, "1.5 eV": 15, "2 eV": 18, "3 eV": 16, "5 eV": 4.2}, "plasmonic_quality_−ε1/ε2_at_633_nm": 0.09, "colour_CIELAB": {"L*": 80, "a*": -5, "b*": 2, "C*": 5}, "sunlight_absorbed_by_an_opaque_piece_percent": 34, "daylight_through_a_10_nm_film_percent": 23, "width_of_hyperbolic_range_eV": 0.0, "absorption_of_a_small_sphere_in_water_um2_per_um3": {"400 to 700 nm": 16, "700 to 1350 nm": 5.9}, "mean_interband_ε2_from_800_to_2500_nm": 23}, "ground_state": {"method": "r²SCAN", "program": "dft", "energy_above_hull_meV_per_atom": 53, "magnetic_order": "none"}, "notes_on_the_results": {"notes": ["The free electrons' plasma energy is 5.94 eV (5.9 across c and 6.0 along c). With the transitions between bands, the lowest plasmon lies at 12.30 eV, where the mean ε₁ rises through zero and ε₂, with the free electrons' part, is 0.36.", "Up to 8 eV, the mean ε₂ of the transitions between bands has a local peak of 20 at 2.2 eV. It is already over 1 at 0.3 eV, the lowest energy that is looked at, so no onset is given. A clear window, in which it stays under 1 just above the plasmon, is looked for only where the plasmon lies under 5 eV.", "At 633 nm, depending on the polarisation, it reflects 57% across c and 47% along c, a contrast of 10 points.", "Between 0.5 and 5 eV, a small sphere of it in water absorbs with its most prominent peak at 1.93 eV, where its cross-section for each volume is 15 μm² per μm³ and ε is −3.8 + 7.9i for the polarisation that absorbs most. By 5 eV that cross-section has risen further, to 114. The sphere's plasmon needs ε₁ near −3.5 and a small ε₂.", "From 2.06 eV to 2.27 eV, ε₁ is negative for one polarisation and positive for another, and that is the widest of several such stretches. But to count as hyperbolic it has to be larger in size than ε₂ in both, and no such range is 0.05 eV wide. Within that stretch it comes nearest at 2.16 eV, where ε is −6.2 + 23i across c and 1.2 + 13i along c."]}, "run_times": {"this_property": ["r²SCAN single point with independent-particle optics (10 atoms, 294 k-points, 147-point k-mesh for the optics, 114 bands, k·p interpolation between the k-points): 76 s on 4 vCPUs (Intel Xeon)."]}}